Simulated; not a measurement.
{"formula": "KAuBr2", "space_group": "R-3m", "property": "electric field gradients and quadrupole couplings", "method": {"name": "r²SCAN+rVV10", "program": "dft", "known_error": "These runs use's own PAW data, which differ from the ground state's."}, "notes": ["The gradients are for atoms at rest. Vzz is the tensor's principal value of largest size. A coupling is the size of eQVzz/h, for the isotope's tabulated quadrupole moment Q (Stone, IAEA, INDC(NDS)-0833, 2021).", "Spin–orbit coupling is left out, which can move the gradients at and beside Au. In our tests it moved some heavy elements' by next to nothing, and Bi's in Bi₂Se₃ by over half.", "The remaining notes are on the crystal's structure and ground state.", "In our tests on compounds of Rh, Ir, Pd, Pt or Au with oxygen or a halogen, the gap in r²SCAN+rVV10 was typically 30 to 50% narrower than HSE06's, which may itself be too wide.", "With spin–orbit coupling a gap in r²SCAN+rVV10 is usually too narrow, so it needn't be nearer the real one than the gap without."], "structure": {"cell": {"a": 5.004, "c": 23.204}, "sites": [["K", "3a", 0, 0, 0], ["Au", "3b", 0, 0, 0.5], ["Br", "6c", 0, 0, 0.3968]], "relaxed_in": "r²SCAN+rVV10", "starting_structure": "a calculated one from the Alexandria database"}, "values": {"sites": {"K": {"Vzz_1e21_V_per_m2": 0.74, "asymmetry": 0.0, "isotope": "39K", "quadrupole_coupling_size_MHz": 1.08, "highest_NQR_line_MHz": 0.541}, "Au": {"Vzz_1e21_V_per_m2": -36.1, "asymmetry": 0.0, "Vzz_axis": "along c (towards a neighbouring Br)", "isotope": "197Au", "quadrupole_coupling_size_MHz": 477, "highest_NQR_line_MHz": 239}, "Br": {"Vzz_1e21_V_per_m2": 34.2, "asymmetry": 0.0, "isotope": "79Br", "quadrupole_coupling_size_MHz": 255, "highest_NQR_line_MHz": 128}}}, "ground_state": {"method": "r²SCAN+rVV10", "program": "dft", "energy_above_hull_meV_per_atom": 153, "magnetic_order": "none"}, "notes_on_the_results": {"notes": ["By Löwdin's projections in the DFT code, Au's d orbitals hold 9.75 electrons, and dxy + dx²−y² − (dxz + dyz)/2 − dz² is +0.23, with z along the axis of Vzz. These counts move charge from anions to cations, so they compare only between sites with like neighbours, and to about 0.03 electron. A positive imbalance makes Vzz more positive, but uneven p orbitals, which aren't counted, often outweigh it.", "The gradient at Au is less sure than the known error says. Those of linear gold(I) were 11 to 38% too small, and those of square-planar gold(III) up to 1.9 mm/s off, most of all where the measured one is near zero."]}, "run_times": {"this_property": ["r²SCAN+rVV10 single point with electric field gradients (4 atoms, 256 k-points): 8 s on 4 vCPUs (Intel Xeon).", "r²SCAN+rVV10 single point (4 atoms, 256 k-points): 16 s on 4 vCPUs (Intel Xeon).", "Together these used 96 vCPU-seconds."]}}